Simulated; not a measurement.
{"formula": "LaAgSb2", "space_group": "P4/nmm", "property": "relaxed structure and ground state", "method": {"name": "B3LYP", "program": "dft", "in_general": "The crystal is relaxed with density functional theory in a plane-wave PAW code, using B3LYP, a hybrid functional that was fitted to molecules, with a fifth of exact exchange, with spin. DFT starts from a learned potential's guess (PET-MAD or PET-OMat) where that lies near the starting structure, and from the starting structure too where the guess goes far. A few collinear magnetic orders are tried wherever a moment survives, and the relaxation keeps the starting symmetry unless such an order lowers it. All this is at 0 K, for perfectly ordered crystals, without zero-point energy, spin–orbit coupling, a Hubbard U or long-range dispersion forces. Here r²SCAN relaxes each crystal first and searches its magnetic orders. B3LYP then relaxes it again on a coarser k-mesh, and its energy is corrected to the usual mesh by the change that r²SCAN shows between the two. In HSE06, where we tested it, that leaves an error of about 2 meV per atom in an insulator, and up to 20 in a metal. Where both functionals give a crystal no moments and a gap of over 0.15 eV, and r²SCAN shows that the coarser mesh displaces its structure, that is corrected in the same way."}, "notes": ["B3LYP began from r²SCAN's result, and ran on a coarser k-mesh. Its energy is corrected to the usual mesh by the change that r²SCAN shows between the two, which in a metal leaves it uncertain by 5 to 20 meV per atom."], "structure": {"origin_choice": 2, "cell": {"a": 4.452, "c": 11.393}, "sites": [["La", "2c", 0.25, 0.25, 0.2633], ["Ag", "2a", 0.75, 0.25, 0], ["Sb", "2b", 0.75, 0.25, 0.5], ["Sb", "2c", 0.25, 0.25, 0.8306]], "relaxed_in": "B3LYP", "starting_structure": "a calculated one from the Materials Project", "before_relaxation": {"space_group": "P4/nmm", "origin_choice": 2, "cell": {"a": 4.403, "c": 11.067}, "sites": [["La", "2c", 0.25, 0.25, 0.263], ["Ag", "2a", 0.75, 0.25, 0], ["Sb", "2b", 0.75, 0.25, 0.5], ["Sb", "2c", 0.25, 0.25, 0.8333]]}}, "values": {"volume_Å3_per_atom": 28.23, "density_g_per_cm3": 7.21, "band_gap_eV": 0.0, "magnetic_order": "none"}, "notes_on_the_results": {"notes": ["Relaxed LaAgSb₂: space group P4/nmm, 8 atoms in the primitive cell, 28.23 Å³ per atom, 7.21 g/cm³", "Neighbours: La has 8 Sb (4 at 3.32 and 4 at 3.50 Å) and 4 Ag at 3.73 Å. Ag has 4 Sb at 2.95 Å, 4 Ag at 3.15 Å and 4 La at 3.73 Å. Sb1 has 4 Sb at 3.15 Å and 4 La at 3.50 Å. Sb2 has 4 Ag at 2.95 Å and 4 La at 3.32 Å.", "Elemental Sb couldn't be calculated in B3LYP, so there is no formation energy.", "Magnetism: no moments. No lower state with moments came from a search in r²SCAN.", "r²SCAN had relaxed the crystal to 26.88 Å³ per atom.", "Band gap (B3LYP): none, so it is a metal."]}, "run_times": {"this_calculation": ["r²SCAN single point, 7 runs (8 atoms): from 5 s (144 k-points, light settings) to 10 s (384 k-points) on 4 vCPUs (AMD EPYC), summing to 54 s.", "r²SCAN relaxation (8 atoms, 196 k-points, 5 steps): 13 s on 4 vCPUs (AMD EPYC).", "r²SCAN relaxation (8 atoms, 384 k-points, 5 steps): 8 s on 16 vCPUs (AMD EPYC).", "B3LYP relaxation (8 atoms, 64 k-points, 5 steps): 3.4 min on 16 vCPUs (AMD EPYC).", "Together these used 60 vCPU-minutes."]}}